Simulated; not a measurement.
{"material": "amorphous Sb₅₀Ga₁₃Ge₇S₃₀", "nominal_atomic_percent": {"Ga": 13.0, "Ge": 7.0, "S": 30.0, "Sb": 50.0}, "how_its_cells_were_made": "A learned potential (a NEP) cooled 6 melts of about 100 atoms (starting temperature 1200 K) at 0.7 K/ps, under 0.3 GPa, and another, PET-MAD, annealed them. VASP, in r²SCAN+rVV10 without spin, then relaxed each glass's atoms and volume at 0 K. The melts were cooled under a load, which was chosen to bring six trial glasses near their measured densities. So fast a quench leaves more disorder than a real glass has, and the composition may really crystallise or unmix.", "caution": "Some of these results are doubtful; see the notes after them.", "cell": "Number 3 of 6. One cell's values scatter about the glass's.", "atoms_in_the_cell": {"Ga": 13, "Ge": 7, "S": 29, "Sb": 49}, "structure": {"method": "A learned potential's quench, last relaxed in r²SCAN+rVV10 by our DFT code.", "cubic_cell_side_angstrom": 13.955, "positions_angstrom": {"Ga": [[11.85, 5.51, 2.47], [1.3, 11.97, 6.63], [2.64, 0.61, 9.31], [5.77, 1.19, 7.4], [7.46, 3.57, 6.75], [1.15, 3.21, 11.25], [1.33, 6.49, 13.07], [2.94, 12.13, 11.74], [13.36, 8.82, 1.25], [0.35, 9.77, 11.88], [3.06, 9.37, 9.2], [0.31, 7.47, 4.36], [4.97, 11.76, 8.67]], "Ge": [[1.08, 4.53, 0.61], [11.04, 9.38, 3.6], [2.23, 6.08, 7.84], [10.58, 13.94, 11.19], [7.24, 2.61, 13.73], [5.15, 2.57, 4.39], [10.87, 2.32, 4.95]], "S": [[8.85, 4.95, 7.88], [3.97, 13.81, 12.84], [13.1, 9.35, 4.92], [1.09, 7.66, 2.26], [1.86, 10.79, 13.26], [0.94, 9.03, 9.84], [11.37, 0.15, 13.44], [13.13, 5.45, 4.4], [3.34, 10.79, 7.36], [13.16, 2.14, 10.72], [6.98, 11.02, 8.02], [2.14, 0.24, 7.08], [8.09, 1.41, 7.43], [1.0, 5.48, 10.98], [4.4, 10.68, 10.65], [11.4, 7.68, 1.88], [2.74, 2.77, 9.73], [5.37, 3.51, 7.76], [1.43, 13.03, 10.35], [4.95, 0.03, 9.19], [5.19, 0.53, 5.33], [13.48, 7.96, 13.06], [9.75, 4.55, 2.76], [3.93, 7.33, 8.77], [2.11, 7.48, 5.8], [12.9, 4.01, 1.16], [12.59, 11.24, 11.8], [7.2, 3.53, 4.5], [1.71, 2.7, 13.4]], "Sb": [[13.83, 12.72, 13.4], [6.76, 13.83, 0.19], [7.84, 13.64, 11.46], [6.41, 7.17, 5.29], [3.55, 4.02, 5.99], [10.99, 4.26, 12.89], [8.85, 6.16, 13.48], [10.06, 8.05, 9.66], [10.68, 12.71, 8.17], [6.15, 10.02, 4.53], [3.84, 6.47, 4.22], [12.47, 12.95, 4.95], [0.77, 2.15, 6.37], [9.7, 2.67, 0.99], [5.11, 7.99, 1.03], [13.27, 6.79, 7.78], [6.03, 10.54, 0.14], [2.73, 13.77, 1.04], [7.99, 10.23, 2.22], [8.77, 13.06, 2.17], [12.73, 11.39, 1.81], [4.24, 2.45, 1.85], [1.65, 11.75, 3.94], [9.8, 11.97, 5.48], [12.13, 1.02, 6.98], [7.15, 9.18, 11.77], [9.6, 7.8, 5.29], [10.4, 11.88, 0.14], [4.49, 5.01, 12.27], [9.87, 2.59, 10.86], [8.42, 11.13, 10.03], [11.84, 9.21, 7.27], [8.67, 0.63, 4.92], [7.58, 6.98, 8.62], [0.98, 1.15, 3.66], [3.61, 7.7, 12.6], [7.1, 5.74, 11.27], [2.04, 3.82, 3.0], [13.3, 11.32, 8.53], [3.64, 9.4, 3.15], [4.3, 12.28, 2.83], [11.18, 5.39, 6.11], [9.86, 8.62, 12.46], [12.34, 6.19, 10.38], [12.19, 0.99, 2.93], [5.84, 4.71, 0.86], [11.96, 3.54, 9.13], [8.12, 6.9, 2.96], [7.06, 2.82, 10.98]]}}, "density": {"method": "The volume that VASP's r²SCAN+rVV10 gave after the learned potential's quench.", "known_error": "It was about 4% under the measured density in 32 chalcogenide glasses and films.", "g_per_cm3": 5.08}, "thermal_conductivity": {"method": "Calculated by the harmonic theory of Allen and Feldman, in r²SCAN+rVV10 without spin, by our plane-wave PAW DFT code. That relaxed the cell's atoms again at its volume, to 0.003 eV/Å, and found its force constants by perturbation theory, at 420 eV and Γ. They were interpolated to 4×4×4 wavevectors. The long-ranged forces of the Born charges are left out in this cell, where the filled and empty levels at that k-point, which may be a defect's, lie within 0.5 eV, and the levels there are smeared by 0.05 eV. A mode's diffusivity sums its couplings to the others by the heat flux, and we gave that sum's delta function a Gaussian's standard deviation of 0.45 meV, which is four spacings of the lower half of the modes. The modes have Bose–Einstein statistics, and the structure is frozen at every temperature. Anharmonicity, the long free paths of sound waves, any electrons' heat and a film's interfaces are left out.", "known_error": "It usually reads low, and it failed its check on changes. For about 35 chalcogenide glasses and films at room temperature, it gave a median of about 0.75 of the measured value, and 0.6 to 1.15 for eight in ten. Most bulk selenides read about 0.7, as did Ge₂Sb₂Te₅, the best-measured film, while one laboratory's films and two Te-rich glasses mostly read high. It followed the changes among bulk Ge–Ga–Se glasses, but among like tellurides it did worse than assuming none. Other temperatures are unchecked, and many such glasses soften or crystallise below 600 K.", "at_300_k_w_per_m_k": 0.179, "along_x_y_and_z_at_300_k_w_per_m_k": [0.178, 0.192, 0.168], "by_temperature_w_per_m_k": {"100 K": 0.16, "150 K": 0.171, "200 K": 0.176, "250 K": 0.178, "300 K": 0.179, "400 K": 0.181, "500 K": 0.182, "600 K": 0.182}}, "notes_on_the_results": {"caution": ["Some or all of this glass's cells have partly unmixed, into domains about as wide as a cell. So the values can depend on the cell's size, and needn't be a uniform glass's."]}, "run_times": ["r²SCAN+rVV10 relaxation, perturbation theory and Allen–Feldman sums in our DFT code (98 atoms): 2,389 s on 16 vCPUs (AMD EPYC)."]}